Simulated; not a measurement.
{"formula": "C14H12BrNO2", "space_group": "Pc", "property": "spin–orbit splittings at the band edges", "method": {"name": "r²SCAN with spin–orbit coupling", "program": "dft", "known_error": "In our tests on 11 semiconductors with no atom heavier than tellurium, r²SCAN's split-off energies were typically 5% under the measured ones (in Carrier and Wei, arXiv:cond-mat/0403409), while its gaps are usually too narrow, and its spin splittings have had only one test against measurement (Sakano et al., arXiv:1205.3005)."}, "notes": ["The bands, and so the gap, were made self-consistent with spin–orbit coupling, with no atom moved.", "Coordinates of k are in the reciprocal axes of the conventional cell.", "The remaining notes are on the crystal's structure and ground state.", "In a crystal of molecules, the gap in r²SCAN+rVV10 was typically 35 to 45% narrower than by G₀W₀ in our tests."], "values": {"r²SCAN_gap_without_the_coupling_eV": 2.2, "r²SCAN_gap_with_the_coupling_eV": 2.2, "valence_top_at": "zone-boundary point k = (0.5, 0.5, 0)", "conduction_bottom_at": "zone-boundary point k = (0.5, 0.5, 0)", "valence_spin_splitting_meV": 0, "valence_spin_splitting_coefficient_α_eV_Å": "under 0.05", "conduction_spin_splitting_meV": 0, "conduction_spin_splitting_coefficient_α_eV_Å": "under 0.05"}, "structure": {"cell": {"a": 12.549, "b": 4.339, "c": 11.818, "beta": 113.32}, "sites": [["C", "2a", 0, 0.018, 0], ["C", "2a", 0.0054, 0.1415, 0.8927], ["C", "2a", 0.1576, 0.3159, 0.5454], ["C", "2a", 0.2423, 0.4708, 0.123], ["C", "2a", 0.2421, 0.3726, 0.237], ["C", "2a", 0.3279, 0.3611, 0.0853], ["C", "2a", 0.3278, 0.1703, 0.31], ["C", "2a", 0.4139, 0.1641, 0.1595], ["C", "2a", 0.4137, 0.0678, 0.2726], ["C", "2a", 0.5903, 0.0967, 0.6954], ["C", "2a", 0.828, 0.3185, 0.9608], ["C", "2a", 0.8323, 0.4421, 0.8545], ["C", "2a", 0.9102, 0.1115, 0.0344], ["C", "2a", 0.9225, 0.3508, 0.8218], ["H", "2a", 0.0751, 0.0794, 0.8649], ["H", "2a", 0.1109, 0.378, 0.7094], ["H", "2a", 0.1625, 0.2663, 0.4571], ["H", "2a", 0.3283, 0.4354, -0.0021], ["H", "2a", 0.3279, 0.0917, 0.3971], ["H", "2a", 0.4789, 0.0896, 0.8318], ["H", "2a", 0.5634, 0.3288, 0.7095], ["H", "2a", 0.6318, -0.0167, 0.785], ["H", "2a", 0.6512, 0.11, 0.651], ["H", "2a", 0.7685, 0.392, 0.2993], ["H", "2a", 0.9055, 0.0172, 0.1171], ["H", "2a", 0.9285, 0.4502, 0.7403], ["O", "2a", 0.1601, 0.4723, 0.2747], ["O", "2a", 0.4947, 0.0783, 0.1152], ["N", "2a", 0.0797, 0.1937, 0.5776], ["Br", "2a", 0.7042, 0.4371, 0.0063]], "relaxed_in": "r²SCAN+rVV10", "starting_structure": "a measured one from the Crystallography Open Database"}, "ground_state": {"method": "r²SCAN+rVV10", "program": "dft", "energy_above_hull_meV_per_atom": 265, "magnetic_order": "none"}, "notes_on_the_results": {"notes": ["Without the coupling, neither edge is a threefold level that lies clear of the other bands, so no split-off energy is given.", "Spins at the valence edge: the band's two branches lie within 1 meV of each other. Near the zone-boundary point k = (0.5, 0.5, 0) they have no splitting that is linear in k, or one with a coefficient under 0.05 eV Å.", "Spins at the conduction edge: the band's two branches lie within 1 meV of each other. Near the zone-boundary point k = (0.5, 0.5, 0) they have no splitting that is linear in k, or one with a coefficient under 0.05 eV Å.", "The remaining notes are on the crystal's structure and ground state.", "Its volume ends 7% smaller than in the measured structure from which it began. The calculation leaves out thermal and zero-point expansion."]}, "run_times": {"this_property": ["r²SCAN single point, 2 runs (60 atoms): 9 s (18 k-points) and 25 s (72 k-points) on 16 vCPUs (AMD EPYC).", "r²SCAN single point with band energies, 2 runs (60 atoms, 18 k-points): 21 s (bands at 31 k-points) and 44 s (bands at 67 k-points) on 16 vCPUs (AMD EPYC).", "r²SCAN+SOC single point with band energies (60 atoms, 18 k-points, with a search for the band edges over many further k-points): 2.3 min on 16 vCPUs (AMD EPYC).", "Together these used 63 vCPU-minutes."]}}